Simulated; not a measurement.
{"formula": "Tl2Ca3Br8", "space_group": "C2/m", "property": "band gap", "method": {"name": "HSE06, without phonons or spin–orbit coupling, but for the values that name the coupling", "program": "dft", "known_error": "In our tests on ten halides of Tl or Pb, HSE06 without spin–orbit coupling missed the measured gap by 0.3 eV on average, either way."}, "notes": ["HSE06's band edges were sought on its k-mesh, at points where the ground state's bands lie at or near their edges, and where its own levels pointed to a narrower gap. So a place that symmetry doesn't fix is usually taken from those bands, and is only rough.", "The change that spin–orbit coupling makes to the gap is from HSE06 made self-consistent with it.", "In our tests on five halides of Tl or Pb, HSE06's gap with the coupling was 0.4 to 1.0 eV narrower than the measured one.", "Coordinates of k are in the reciprocal axes of the conventional cell."], "structure": {"cell": {"a": 15.843, "b": 8.475, "c": 7.357, "beta": 108.24}, "sites": [["Tl", "4i", 0.2665, 0, 0.8362], ["Ca", "2a", 0, 0, 0], ["Ca", "4h", 0, 0.2586, 0.5], ["Br", "4i", 0.1042, 0, 0.4037], ["Br", "4i", 0.3836, 0, 0.5469], ["Br", "8j", 0.1063, 0.2356, 0.897]], "relaxed_in": "r²SCAN+rVV10", "starting_structure": "a calculated one from the Alexandria database"}, "values": {"band_gap_eV": 5.0, "gap_type": "indirect", "valence_top_at": "near k = (1, 0.31, 0)", "conduction_bottom_at": "zone-boundary point k = (1, 0, 0)", "least_direct_gap_eV": 5.03, "least_direct_gap_at": "zone-boundary point k = (1, 0, 0)", "band_gap_with_spin_orbit_eV": 4.59, "gap_type_with_spin_orbit": "indirect, but nearly direct", "least_direct_gap_with_spin_orbit_eV": 4.61}, "ground_state": {"method": "r²SCAN+rVV10", "program": "dft", "energy_above_hull_meV_per_atom": 40, "band_gap_eV": 4.54, "band_gap_with_spin_orbit_eV": 4.07, "magnetic_order": "none"}, "notes_on_the_results": {"notes": ["At their nearest, the two edges' k-points lie 0.23 Å⁻¹ apart."]}, "run_times": {"this_property": ["HSE06 single point with band energies, 2 runs (13 atoms): 11 s (16 k-points, bands at 6 k-points) and 13 s (8 k-points, bands at 1 k-point) on 16 vCPUs.", "HSE06+SOC single point with band energies (13 atoms, 8 k-points, bands at 1 k-point): 37 s on 16 vCPUs (AMD EPYC).", "Together these used 16 vCPU-minutes."]}}